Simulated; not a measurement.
{"formula": "Sr2Au2Zn3", "space_group": "C2/m", "property": "electric field gradients and quadrupole couplings", "method": {"name": "r²SCAN", "program": "dft", "known_error": "These runs use's own PAW data, which differ from the ground state's."}, "notes": ["The gradients are for atoms at rest. Vzz is the tensor's principal value of largest size. A coupling is the size of eQVzz/h, for the isotope's tabulated quadrupole moment Q (Stone, IAEA, INDC(NDS)-0833, 2021). A site's number counts its element's sites in the structure's order.", "Spin–orbit coupling is left out, which can move the gradients at and beside Au. In our tests it moved some heavy elements' by next to nothing, and Bi's in Bi₂Se₃ by over half."], "caution": "Some of these results are doubtful; see the notes after them.", "values": {"sites": {"Sr": {"Vzz_1e21_V_per_m2": -5.78, "asymmetry": 0.72, "isotope": "87Sr", "quadrupole_coupling_size_MHz": 42.7, "highest_NQR_line_MHz": 6.8}, "Au": {"Vzz_1e21_V_per_m2": 21.3, "asymmetry": 0.29, "Vzz_axis": "at 70° to its shortest bond (to Zn)", "isotope": "197Au", "quadrupole_coupling_size_MHz": 282, "highest_NQR_line_MHz": 143}, "Zn1": {"Vzz_1e21_V_per_m2": 7.71, "asymmetry": 0.23, "isotope": "67Zn", "quadrupole_coupling_size_MHz": 22.7, "highest_NQR_line_MHz": 6.75}, "Zn2": {"Vzz_1e21_V_per_m2": 3.86, "asymmetry": 0.63, "isotope": "67Zn", "quadrupole_coupling_size_MHz": 11.4, "highest_NQR_line_MHz": 3.2}}}, "structure": {"cell": {"a": 11.243, "b": 4.246, "c": 7.555, "beta": 117.31}, "sites": [["Sr", "4i", 0.3663, 0, 0.2376], ["Au", "4i", 0.36, 0, 0.7936], ["Zn", "2a", 0, 0, 0], ["Zn", "4i", 0.1492, 0, 0.4286]], "relaxed_in": "r²SCAN", "starting_structure": "a calculated one from the Alexandria database"}, "ground_state": {"method": "r²SCAN", "program": "dft", "energy_above_hull_meV_per_atom": 66, "magnetic_order": "none"}, "notes_on_the_results": {"notes": ["By Löwdin's projections in the DFT code, Au's d orbitals hold 9.72 electrons, and dxy + dx²−y² − (dxz + dyz)/2 − dz² is 0.00, with z along the axis of Vzz. These counts move charge from anions to cations, so they compare only between sites with like neighbours, and to about 0.03 electron. A positive imbalance makes Vzz more positive, but uneven p orbitals, which aren't counted, often outweigh it.", "The gradient at Au is less sure than the known error says. Those of linear gold(I) were 11 to 38% too small, and those of square-planar gold(III) up to 1.9 mm/s off, most of all where the measured one is near zero.", "At Sr, Zn1 and Zn2, a coarser mesh of k-points may change the gradient by up to a quarter, or by 0.04 × 10²¹ V/m² where it is small."]}, "run_times": {"this_property": ["r²SCAN single point with electric field gradients (7 atoms, 2,673 k-points): 24 s on 16 vCPUs (Intel Xeon).", "r²SCAN single point with electric field gradients on a coarser k-mesh as a check (7 atoms, 1,344 k-points): 2.3 min on 4 vCPUs (Intel Xeon).", "r²SCAN single point (7 atoms, 576 k-points): 12 s on 16 vCPUs (AMD EPYC).", "Together these used 19 vCPU-minutes."]}}